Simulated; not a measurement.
{"formula": "ZrCrB4", "space_group": "Pbam", "property": "relaxed structure and formation energy", "method": {"name": "r²SCAN", "program": "dft", "known_error": "On magnetic metals in our tests, it missed measured formation enthalpies by 0.08 eV per atom and volumes by 2% on average. Its competing phases and elements may have used any of our builds. Put on one zero, their energies agreed within 0.13 meV per atom in nine of ten, but about one magnetic run in fifty ended in another state."}, "notes": ["A learned potential took the relaxation's first steps, and DFT finished it. No distortion of lower symmetry was looked for, except any that an order of spins or orbitals brings, so the crystal may be unstable against one.", "The hull is built from a list of measured and predicted phases of these elements, in the same method. Most of those were relaxed by a learned potential and then loosely by DFT, which in a few left the potential's cell as it was.", "In our tests the cohesive energies of 22 transition metals missed by 0.4 eV per atom on average, and a compound carries its elements' errors in proportion.", "The states at the Fermi level are averaged over about 0.1 eV.", "A label such as B1 counts that element's sites, in the structure's order.", "Our list of phases has no other structure of this formula, so none was compared.", "r²SCAN puts the magnetic metals Cr, Fe and Co too low in energy beside many of their compounds, so one that has been made can seem unstable, most of all where that element is among its competing phases. In our tests, the formation energies of CoSb, Co₂P, Zr₂Co, HfCo₂, FeGe, FeSi and Cr₃Si lay about 0.1 to 0.2 eV per atom above measured ones, but those of Pt's alloys with Cr or Fe (CrPt₃, FePt, FePt₃ and Fe₃Pt) lay about as far below.", "r²SCAN can give a metal moments that are too large, or that the real one lacks, and can choose the wrong order."], "structure": {"cell": {"a": 5.832, "b": 11.272, "c": 3.305}, "sites": [["Zr", "4g", 0.1259, 0.1506, 0], ["Cr", "4g", 0.1294, 0.4145, 0], ["B", "4h", 0.0254, 0.6936, 0.5], ["B", "4h", 0.1157, 0.5476, 0.5], ["B", "4h", 0.1331, 0.9677, 0.5], ["B", "4h", 0.211, 0.8132, 0.5]], "relaxed_in": "r²SCAN", "before_relaxation": {"source": "a calculated one from the Open Quantum Materials Database", "space_group": "Pbam", "cell": {"a": 5.806, "b": 11.221, "c": 3.333}, "sites": [["Zr", "4g", 0.126, 0.1502, 0], ["Cr", "4g", 0.127, 0.4161, 0], ["B", "4h", 0.0247, 0.6938, 0.5], ["B", "4h", 0.1152, 0.5474, 0.5], ["B", "4h", 0.1336, 0.9671, 0.5], ["B", "4h", 0.2129, 0.8137, 0.5]]}}, "values": {"formation_energy_eV_per_atom": -0.719, "energy_above_hull_meV_per_atom": 0, "cohesive_energy_eV_per_atom": 6.38, "band_gap_eV": 0.0, "states_at_fermi_level_per_eV_per_atom": 0.3, "unenhanced_sommerfeld_coefficient_mJ_per_K2_per_mol_of_atoms": 0.71, "density_g_per_cm3": 5.7, "volume_Å3_per_atom": 9.05, "magnetic_order": "antiferromagnetic", "kind_of_order_is_decided_in_this_method": true, "net_moment_μB_per_formula_unit": 0.0, "dimensions_of_bonding": 3, "is_polar": false, "nearest_neighbours_Å": {"B–B": 1.71, "Cr–B": 2.21, "Zr–B": 2.52}, "neighbours": {"Zr": "14 B at 2.52 to 2.66 Å, 4 Cr at 2.97 to 3.03 Å and 5 Zr (2 at 3.30, 2 at 3.68 and 1 at 3.70 Å)", "Cr": "10 B (2 at 2.21, 4 at 2.23 and 4 at 2.24 Å), 1 Cr at 2.45 Å and 4 Zr at 2.97 to 3.03 Å", "B1": "3 B (2 at 1.73 and 1 at 1.83 Å), 2 Cr at 2.24 Å and 4 Zr (2 at 2.57 and 2 at 2.66 Å)", "B2": "3 B (2 at 1.72 and 1 at 1.73 Å), 4 Cr at 2.23 Å and 2 Zr at 2.52 Å", "B3": "3 B (1 at 1.71, 1 at 1.72 and 1 at 1.80 Å), 2 Cr at 2.24 Å and 4 Zr (2 at 2.61 and 2 at 2.64 Å)", "B4": "3 B (1 at 1.73, 1 at 1.80 and 1 at 1.83 Å), 2 Cr at 2.21 Å and 4 Zr (2 at 2.60 and 2 at 2.64 Å)"}, "lowest_mixture_of_other_formulas": [{"formula": "CrB2", "space_group": "P6/mmm", "share_of_atoms": 0.5, "formation_energy_eV_per_atom": -0.351, "structure_is_from": "the Materials Project"}, {"formula": "ZrB2", "space_group": "P6/mmm", "share_of_atoms": 0.5, "formation_energy_eV_per_atom": -1.063, "structure_is_from": "the Materials Project"}], "energy_above_that_mixture_meV_per_atom": -12}, "notes_on_the_results": {"notes": ["The formation energy is relative to ω-Zr (lower in r²SCAN than its usual form), antiferromagnetic bcc Cr and α-rhombohedral B.", "The relaxed crystal is itself among the listed phases, one from OQMD."]}, "run_times": {"relaxation_and_ground_state": ["The learned potential PET-OMat, first guess at the structure, which DFT may not use (24 atoms): 11 s on 4 vCPUs (AMD EPYC).", "r²SCAN single point, 2 runs (24 atoms): 16 s (162 k-points, light settings) and 24 s (40 k-points, spin-polarised) on 4 vCPUs (Intel Xeon).", "r²SCAN single point, 29 runs (spin-polarised): from 8 s (24 atoms, 160 k-points, light settings) to 57 s (48 atoms, 99 k-points, light settings) on 16 vCPUs, summing to 11 min.", "r²SCAN relaxation, 8 runs: from 13 s (24 atoms, 180 k-points, 6 steps) to 66 s (24 atoms, 180 k-points, spin-polarised, 8 steps) on 16 vCPUs, summing to 4.8 min.", "r²SCAN single point with band energies (48 atoms, 240 k-points, bands at 190 k-points, spin-polarised): 64 s on 16 vCPUs (AMD EPYC).", "Together these used 4.5 vCPU-hours."]}}